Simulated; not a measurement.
{"formula": "Ca2Ga2GeO7", "space_group": "P2_1", "property": "electronic permittivity and Born charges", "method": {"name": "HSE06 perturbation theory, with the ions held, on the structure from r²SCAN", "program": "dft", "known_error": "In our tests of HSE06 on 19 crystals without moments, the electronic permittivity was typically 2% from the measured one, and at worst 35% too low."}, "notes": ["The indices and the reflectance, at normal incidence, hold well below the gap and above the vibrations, and the polarisability is by Clausius and Mossotti's relation. A single permittivity is a mean over directions, and the single index and the reflectance follow from the mean electronic permittivity. The principal indices are listed lowest first, and the birefringence is their spread.", "Tensors have x along a and y in the plane of a and b, and a Born tensor is that of the atom at its site's listed position, with a row for each direction of the field. An element's sites are numbered in the structure's order.", "The structure's stability wasn't tested in HSE06.", "The remaining notes are on the crystal's structure and ground state.", "The gap in r²SCAN is typically 20 to 30% too narrow, by our tests."], "caution": "Some of these results are doubtful; see the notes after them.", "values": {"electronic_permittivity": 3.01, "refractive_index": 1.74, "principal_refractive_indices": [1.73, 1.738, 1.739], "birefringence": 0.009, "reflectance_below_the_gap": 0.072, "electronic_polarisability_Å3_per_formula_unit": 15.5, "electronic_permittivity_tensor": [[2.99, 0, 0], [0, 3.02, 0], [0, 0, 3.03]], "born_charges_e": [{"site": "Ca1", "mean": 2.46, "tensor": [[2.61, 0.05, 0.05], [-0.05, 2.33, -0.18], [0.11, -0.15, 2.44]]}, {"site": "Ca2", "mean": 2.45, "tensor": [[2.52, 0.07, 0.04], [0.1, 2.48, -0.27], [-0.05, -0.3, 2.35]]}, {"site": "Ga1", "mean": 2.52, "tensor": [[2.43, 0.01, 0], [-0.01, 2.55, 0.07], [-0.02, -0.01, 2.57]]}, {"site": "Ga2", "mean": 2.69, "tensor": [[2.04, 0.05, -0.03], [-0.01, 2.99, -0.1], [-0.04, 0.07, 3.03]]}, {"site": "Ge", "mean": 2.98, "tensor": [[2.74, 0.04, -0.03], [0, 3.11, -0.02], [0.02, 0.06, 3.09]]}, {"site": "O1", "mean": -1.89, "tensor": [[-2.13, -0.02, 0.03], [-0.02, -1.81, -0.06], [0.03, -0.06, -1.74]]}, {"site": "O2", "mean": -1.73, "tensor": [[-2.01, -0.04, 0.01], [-0.05, -1.57, -0.08], [0, -0.09, -1.6]]}, {"site": "O3", "mean": -1.91, "tensor": [[-1.7, 0.13, 0.11], [0.09, -2.24, -0.29], [0.12, -0.22, -1.79]]}, {"site": "O4", "mean": -1.89, "tensor": [[-1.6, -0.18, -0.1], [-0.18, -1.79, -0.25], [-0.04, -0.31, -2.29]]}, {"site": "O5", "mean": -1.86, "tensor": [[-1.58, 0.14, 0.09], [0.15, -1.67, -0.3], [0, -0.31, -2.31]]}, {"site": "O6", "mean": -1.85, "tensor": [[-1.51, -0.05, -0.25], [0.01, -2.36, -0.32], [-0.25, -0.28, -1.66]]}, {"site": "O7", "mean": -1.97, "tensor": [[-1.79, -0.03, 0.1], [-0.05, -2.03, 0.58], [0.13, 0.58, -2.08]]}]}, "structure": {"cell": {"a": 5.183, "b": 7.878, "c": 7.905, "beta": 91.38}, "sites": [["Ca", "2a", 0.004, 0, 0.3942], ["Ca", "2a", 0.0259, 0.317, 0.0704], ["Ga", "2a", 0.4695, 0.5233, 0.8966], ["Ga", "2a", 0.497, 0.6673, 0.2558], ["Ge", "2a", 0.4519, 0.812, 0.6072], ["O", "2a", 0.1869, 0.024, 0.1109], ["O", "2a", 0.2168, 0.3074, 0.3912], ["O", "2a", 0.2901, 0.3332, 0.8206], ["O", "2a", 0.2979, 0.5661, 0.0931], ["O", "2a", 0.2815, 0.7479, 0.4204], ["O", "2a", 0.2994, 0.0097, 0.6331], ["O", "2a", 0.3025, 0.6859, 0.7609]], "relaxed_in": "r²SCAN", "starting_structure": "a calculated one from the Materials Project"}, "ground_state": {"method": "r²SCAN", "program": "dft", "energy_above_hull_meV_per_atom": 23, "magnetic_order": "none"}, "notes_on_the_results": {"notes": ["Those differ slightly, which adds to the error of any difference between the runs, and can by itself fail a check.", "The field's k-mesh was a little too coarse. So HSE06's response is corrected by two thirds of the change that r²SCAN shows from that mesh to a converged one, since HSE06's electronic permittivity changed by about that share in our tests. Uncorrected, the mean electronic permittivity is 3.00."]}, "run_times": {"this_property": ["HSE06 single point (24 atoms, 8 k-points): 19 s on 16 vCPUs (AMD EPYC).", "HSE06 DFPT permittivity and Born charges with their ground state (24 atoms, 8 k-points): 8.0 min on 16 vCPUs (AMD EPYC).", "r²SCAN DFPT permittivity and Born charges with their ground state (24 atoms, 8 k-points): 66 s on 16 vCPUs (Intel Xeon).", "r²SCAN DFPT permittivity and Born charges with their ground state (24 atoms, 36 k-points, further k-points of its own for the field's response): 2.6 min on 4 vCPUs (Intel Xeon Platinum 8124M).", "Together these used 2.7 vCPU-hours."]}}